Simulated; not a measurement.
{"formula": "La4Sb2AsP", "space_group": "P2/m", "property": "orbital make-up of the electronic states", "method": {"name": "r²SCAN+rVV10, with Löwdin's projections of the states", "program": "our DFT code", "known_error": "In our tests on 61 crystals, our DFT code and VASP agreed within 0.05 eV on a centre and 1 point on a share nine times in ten, but another choice of orbitals often changes a share by 10 to 60% of itself, and typically moves a centre by 0.1 eV, or by 0.3 for an early metal's d and 0.7 for a metal's p."}, "notes": ["Our DFT code projects the states on free atoms' orbitals, made orthogonal by Löwdin's method, and our own script averages over energy, so counts and shares are approximate.", "A shell's centre is the mean energy of the middle 80% of its filled states, over all its element's atoms, and its marks are the means around their 10% and 90% points. Its count includes its share of the bonds, so a formally empty shell has one too.", "Energies are from the Fermi level, and states are counted down to −12 eV, or −17 for La 5d, Sb 5s, Sb 5p, As 4s, As 4p and P 3p. A shell may have gaps between its marks, so its centre is a mean and needn't be a level. Weight in a distant band can pull a mark far out, and the centre too.", "Densities of states are of both spins, and are converged to about 5%, except beside narrow peaks and in dips. Those at the Fermi level are averaged over about 0.1 eV, so beside a steep edge they take in its tail.", "The rest of the states lies in shells that aren't named, such as most elements' outer s, or in no orbital, as between the atoms. Most metals' empty p shells aren't projected on, so their neighbours' counts and shares take in part of that weight.", "The d shell of La is wide enough to take in part of the neighbours' states, so its weight in the filled states and at the Fermi level can be too high.", "The f shell of La is empty in the free atom, so its count is mixed in from other states, and its weight in the filled states and at the Fermi level depends much on the projection.", "These states are calculated without spin–orbit coupling, which would split Sb 5p."], "values": {"filled_shells": {"La 5d": {"electrons_per_atom": 1.9, "centre_eV": null, "lower_mark_eV": null, "upper_mark_eV": -0.8}, "La 4f": {"electrons_per_atom": 0.2, "centre_eV": -1.22, "lower_mark_eV": -4.0, "upper_mark_eV": -0.4}, "Sb 5s": {"electrons_per_atom": 1.5, "centre_eV": -8.3, "lower_mark_eV": -8.5, "upper_mark_eV": -8.0}, "Sb 5p": {"electrons_per_atom": 3.8, "centre_eV": -1.48, "lower_mark_eV": -2.8, "upper_mark_eV": -0.7}, "As 4s": {"electrons_per_atom": 1.5, "centre_eV": -9.82, "lower_mark_eV": -9.9, "upper_mark_eV": -9.4}, "As 4p": {"electrons_per_atom": 3.9, "centre_eV": -1.85, "lower_mark_eV": -2.9, "upper_mark_eV": -1.0}, "P 3p": {"electrons_per_atom": 4.0, "centre_eV": -1.9, "lower_mark_eV": -2.8, "upper_mark_eV": -1.1}}, "states_at_the_fermi_level_per_eV_per_atom": 0.06, "mean_states_per_eV_per_atom_in_ranges_from_the_fermi_level": {"−1.5 to 0 eV": 0.79, "−0.3 to 0 eV": 0.088, "0 to 0.3 eV": 0.071, "0 to 1.5 eV": 0.3}, "shares_at_the_fermi_level_percent": {"La 5d": 42, "Sb 5p": 30, "La 4f": 11, "As 4p": 7, "P 3p": 7, "the rest": 2}, "states_at_the_fermi_level_per_eV_per_atom_of_its_element": {"La 5d": 0.05, "La 4f": 0.014, "Sb 5s": 0.0, "Sb 5p": 0.073, "As 4s": 0.0, "As 4p": 0.036, "P 3p": 0.033}}, "structure": {"cell": {"a": 7.717, "b": 4.454, "c": 7.777, "beta": 109.31}, "sites": [["La", "2m", 0.247, 0, 0.7335], ["La", "2n", 0.2585, 0.5, 0.2682], ["Sb", "1a", 0, 0, 0], ["Sb", "1e", 0.5, 0.5, 0], ["As", "1f", 0, 0.5, 0.5], ["P", "1g", 0.5, 0, 0.5]], "relaxed_in": "r²SCAN+rVV10", "starting_structure": "a calculated one from the Alexandria database"}, "ground_state": {"method": "r²SCAN+rVV10", "program": "our DFT code", "energy_above_hull_meV_per_atom": 24, "magnetic_order": "none"}, "notes_on_the_results": {"notes": ["Part of La 5d lies far down, among the s bands, which pull its lower mark down to −7.7 eV, and can pull its centre too, which comes out at −2.18 eV, so neither is given as a value.", "Within 1.5 eV of the Fermi level the density of states, per eV and atom and averaged over about 0.1 eV, is highest (1.64) at the lower end of that range. Within 1.5 eV of the Fermi level it is lowest (0.050) at +0.05 eV."]}, "run_times": {"this_property": ["Our DFT code, r²SCAN+rVV10 single point with density of states (8 atoms, 200 k-points, 1,215-point k-mesh for the density of states): 49 s on 16 vCPUs (AMD EPYC)."]}}